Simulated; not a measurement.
{"formula": "YRhZnGe2", "space_group": "I-4m2", "property": "band gap", "method": {"name": "HSE06, without phonons or spin–orbit coupling", "program": "dft", "known_error": "In our tests HSE06 closed several narrow gaps, of up to 0.3 eV, and an optical one of 0.75 eV. A zero can also be false where the real crystal has a lower symmetry."}, "values": {"band_gap_eV": 0.0}, "structure": {"cell": {"a": 4.027, "c": 10.8}, "sites": [["Y", "2a", 0, 0, 0], ["Rh", "2c", 0, 0.5, 0.25], ["Zn", "2d", 0, 0.5, 0.75], ["Ge", "4e", 0, 0, 0.3861]], "relaxed_in": "r²SCAN", "starting_structure": "a calculated one from the Alexandria database"}, "ground_state": {"method": "r²SCAN", "program": "dft", "energy_above_hull_meV_per_atom": 33, "band_gap_eV": 0.0, "magnetic_order": "none"}, "run_times": {"this_property": ["HSE06 single point with band energies (5 atoms, 243 k-points, bands at 7 k-points): 19 s on 16 vCPUs (AMD EPYC)."]}}